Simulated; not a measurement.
{"material": "PdAl", "structure_type": "space group Pm-3m", "space_group": "Pm-3m (221)", "method": "Plane-wave PAW DFT, on a perfect, fully ordered crystal. r²SCAN, PBEsol and RPBE each relaxed it at 0 K within its space group, and searched its primitive cell for a lower electronic or magnetic state. Each keeps its own lattice. The main method is r²SCAN, whose lattice and moments any further method takes, with no such search. Spin–orbit coupling is left out unless it's named. The linearised Boltzmann equation was solved with harmonic phonons and their couplings from density-functional perturbation theory. It leaves out thermal expansion, anharmonicity, defects, and scattering by other electrons or by spins. A mean resistivity is that of the mean conductivity. A mean free path is the Fermi surface's ρλ over the resistivity, unless it's weighted by the current.", "lab_check": "This method missed its lab check. At room temperature the main method differed from the measured phonon-limited resistivities of 10 compounds by a factor of 1.6 on average (7 too low). Studies of one compound can differ by 70%. It differed from 16 less certain values, most of which include defects' resistance, by a factor of 1.9 on average (15 too low).", "conventional_cell_by_method": {"r²SCAN": {"a_A": 3.052}, "PBEsol": {"a_A": 3.0425}, "RPBE": {"a_A": 3.0981}}, "primitive_cell_in_r²SCAN": {"vectors_A": [[3.052, 0.0, 0.0], [0.0, 3.052, 0.0], [0.0, 0.0, 3.052]], "fractional_sites": [["Pd", 0.0, 0.0, 0.0], ["Al", 0.5, 0.5, 0.5]]}, "by_method": {"r²SCAN": {"resistivity_uohm_cm": {"295 K": 7.24, "373 K": 9.29, "673 K": 17.0}, "at_295_K": {"mean_free_path_nm": 11.2, "current_weighted_mean_free_path_nm": 14.9}, "on_the_0_K_Fermi_surface": {"electron_phonon_coupling": 0.431, "transport_coupling": 0.517, "log_mean_phonon_meV": 14.1, "squared_plasma_energy_eV2": 68.7}}, "PBEsol": {"resistivity_uohm_cm": {"295 K": 7.68, "373 K": 9.87, "673 K": 18.1}, "at_295_K": {"mean_free_path_nm": 10.4, "current_weighted_mean_free_path_nm": 14.1}, "on_the_0_K_Fermi_surface": {"electron_phonon_coupling": 0.444, "transport_coupling": 0.533, "log_mean_phonon_meV": 13.4, "squared_plasma_energy_eV2": 65.9}}, "RPBE": {"resistivity_uohm_cm": {"295 K": 8.36, "373 K": 10.7, "673 K": 19.6}, "at_295_K": {"mean_free_path_nm": 9.89, "current_weighted_mean_free_path_nm": 12.7}, "on_the_0_K_Fermi_surface": {"electron_phonon_coupling": 0.447, "transport_coupling": 0.532, "log_mean_phonon_meV": 12.9, "squared_plasma_energy_eV2": 63.2}}, "r²SCAN with spin–orbit coupling": {"resistivity_uohm_cm": {"295 K": 7.46, "373 K": 9.59, "673 K": 17.6}, "at_295_K": {"mean_free_path_nm": 10.9, "current_weighted_mean_free_path_nm": 14.4}, "on_the_0_K_Fermi_surface": {"electron_phonon_coupling": 0.434, "transport_coupling": 0.523, "log_mean_phonon_meV": 14.0, "squared_plasma_energy_eV2": 67.5}}}, "mean_resistivity_at_295_K": {"range_across_methods_as_percent_of_their_mean": 15.0, "over_copper's_in_the_same_functional": {"r²SCAN": 4.36, "PBEsol": 4.73, "RPBE": 4.48, "r²SCAN with spin–orbit coupling": 4.5}}, "convergence_in_r²SCAN_at_295_K": {"meshes": {"electrons": [20, 20, 20], "phonons": [5, 5, 5], "scattering": [20, 20, 20]}, "compared_with": {"electrons": [28, 28, 28], "phonons": [7, 7, 7], "scattering": [28, 28, 28]}, "largest_change_of_the_resistivity_along_an_axis_percent": -0.2}, "run_times": ["r²SCAN relaxation of the crystal, with a search for lower electronic states, in the DFT code (2 atoms): 22 s on 32 vCPUs (Intel Xeon).", "PBEsol relaxation of the crystal, with a search for lower electronic states, in the DFT code (2 atoms): 29 s on 32 vCPUs (AMD EPYC).", "RPBE relaxation of the crystal, with a search for lower electronic states, in the DFT code (2 atoms): 11 s on 32 vCPUs (AMD EPYC).", "r²SCAN phonons and phonon-limited resistivity, in the DFT code, 2 runs (2 atoms): 181 to 182 s each on 32 vCPUs (AMD EPYC 9755, Intel Xeon).", "PBEsol phonons and phonon-limited resistivity, in the DFT code (2 atoms): 30 s on one H100.", "RPBE phonons and phonon-limited resistivity, in the DFT code, 2 runs (2 atoms): 127 to 157 s each on 32 vCPUs (AMD EPYC 9755).", "r²SCAN with spin–orbit coupling phonons and phonon-limited resistivity, in the DFT code, 2 runs (2 atoms): 571 to 796 s each on 32 vCPUs (AMD EPYC 9755).", "PBEsol phonons and phonon-limited resistivity, in the DFT code (2 atoms): 132 s on 32 vCPUs (AMD EPYC 9755).", "r²SCAN phonons and phonon-limited resistivity, in the DFT code (2 atoms): 62 s on one H100."]}